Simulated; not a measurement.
{"material": "amorphous Si₆₀Al₂₇B₁₃ oxide", "family": "silicate glasses and oxynitrides", "design": {"base": "Si", "second": "Al", "second_percent": 27, "third": "B", "third_percent": 13, "fourth": null, "fourth_percent": 0, "nitrogen": 0}, "nominal_atomic_percent": {"Al": 9.64, "B": 4.64, "O": 64.29, "Si": 21.43}, "method": "One cell of this glass, which learned potentials quenched from the melt and DFT then relaxed. One cell's values scatter about the glass's. Springs kept the hot anions from pairing. So fast a quench leaves more disorder than a real glass has, and the composition may really crystallise or unmix. VASP then calculated the cells in r²SCAN+rVV10 at one k-point, without spin. A cell counts as relaxed if no force is over 0.15 eV/Å. A learned potential proposes how the ions follow a strain or a field, and directions in which it slides are pinned. That can leave one cell's modulus a fifth too high. The moduli are Voigt's averages, an upper bound. Neighbours are counted within 1.32 times the cation's usual distance to its three nearest anions, and their means are over the cations. The mean bond length averages each kind of bond's median. The formation energy is from the elements' crystals and molecules, whose runs had their own cutoff and k-meshes, with no correction. The electrons' responses are plain r²SCAN's. The spectrum is of independent electrons on a finer mesh, with the empty bands raised by HSE06's shift. Tauc's line is fitted where α is 30,000 to 200,000 per cm, and no gap is given where it ends well below the cells' lowest transitions. The index is at 633 nm, from ε∞ in a finite field, with that spectrum's dispersion.", "check_against_measurements": {"summary": "Against measurements on dense films and bulk glasses of oxides and oxynitrides, this method's mean error, and its root-mean-square error in a change, were: density 1% low and 5% (45 cases); Young's modulus 18% low and 21% (29 cases); index 1% high and 3% (34 cases); dielectric constant κ 3% low and 37% (76 cases); Tauc gap 13% low and 23% (31 cases, and 1 with no value). Over amorphous materials of all sorts, they were 1% high and 2% for 50 bond lengths, and 1% high and 13% for 53 coordination numbers. No formation energy or thermal conductivity was compared.", "properties": {"density": {"bar": "met", "least_change_taken_as_resolved": "12%"}, "Young's modulus": {"bar": "missed, with an error in a change of 21% (23% among films), against a bar of 11% and 64% for predicting no change", "least_change_taken_as_resolved": "26%"}, "refractive index": {"bar": "missed, with an error in a change of 4.1% among films, against a bar of 3.5% and 19% for predicting no change", "least_change_taken_as_resolved": "7%"}, "dielectric constant κ": {"bar": "missed, with an error in a change of 37% (45% among films), against a bar of 15% and 90% for predicting no change", "least_change_taken_as_resolved": "45%"}, "Tauc gap": {"bar": "missed, with an error in a change of 23%, against a bar of 9% and 39% for predicting no change", "least_change_taken_as_resolved": "26%"}, "mean bond length": {"bar": "missed, with an error in a change of 2.7% among films, against a bar of 2% and 22% for predicting no change", "least_change_taken_as_resolved": "4%"}, "mean coordination number": {"bar": "missed, with an error in a change of 13% (15% among films), against a bar of 10% and 69% for predicting no change", "least_change_taken_as_resolved": "17%"}}}, "atoms_in_the_cell": {"Al": 9, "B": 5, "O": 63, "Si": 21}, "density_g_per_cm3": 2.494, "youngs_modulus_gpa": 80.496, "mean_coordination": 3.886, "mean_bond_length_angstrom": 1.628, "formation_energy_ev_per_atom": -2.95, "static_dielectric_constant": 4.673, "refractive_index": 1.535, "tauc_gap_ev": 7.053, "bulk_modulus_gpa": 52.269, "shear_modulus_gpa": 32.371, "electronic_dielectric_constant": 2.33, "hse06_gap_between_levels_at_gamma_ev": 6.297, "failures": [], "structure_from_the_learned_potential": {"cubic_cell_side_angstrom": 10.819, "positions_angstrom": {"Al": [[9.35, 10.561, 2.394], [7.734, 8.683, 1.694], [5.879, 2.934, 5.691], [9.556, 0.343, 6.43], [0.845, 2.025, 10.53], [4.119, 4.756, 4.938], [8.395, 8.536, 4.795], [2.537, 10.277, 0.227], [7.475, 9.76, 7.568]], "B": [[3.979, 8.809, 9.482], [9.12, 2.805, 5.057], [5.561, 2.005, 3.027], [2.857, 4.557, 2.395], [0.964, 2.047, 7.746]], "O": [[3.565, 9.718, 1.43], [8.93, 1.515, 5.334], [1.298, 5.995, 9.776], [8.374, 9.739, 6.05], [5.015, 8.364, 8.822], [4.906, 7.442, 1.659], [7.995, 5.168, 6.806], [1.665, 2.087, 6.557], [10.348, 5.59, 7.889], [0.262, 3.396, 0.5], [3.809, 10.221, 9.529], [5.905, 6.443, 7.417], [4.154, 2.991, 0.193], [9.597, 5.318, 10.358], [0.56, 7.696, 1.374], [2.393, 3.293, 2.097], [8.294, 9.336, 3.241], [7.492, 6.989, 1.642], [9.951, 6.136, 5.393], [5.84, 1.886, 4.346], [3.604, 8.757, 6.153], [8.226, 2.47, 9.183], [10.427, 1.633, 7.679], [9.307, 9.34, 0.944], [0.062, 10.612, 3.126], [6.474, 2.594, 2.212], [5.999, 3.923, 9.42], [4.002, 3.101, 5.787], [4.363, 1.558, 2.46], [7.568, 8.237, 8.354], [3.439, 0.469, 5.256], [3.849, 5.387, 9.959], [10.249, 7.761, 9.752], [6.357, 6.73, 10.169], [5.863, 10.391, 7.541], [8.541, 3.758, 1.329], [6.537, 2.554, 7.199], [1.493, 2.335, 8.932], [3.044, 8.025, 10.096], [8.697, 1.266, 2.169], [4.627, 9.298, 3.726], [3.469, 6.19, 5.494], [7.317, 7.201, 5.2], [8.538, 3.338, 3.919], [9.85, 3.621, 5.937], [6.258, 9.586, 1.516], [2.022, 9.365, 4.206], [1.286, 7.465, 6.224], [3.015, 6.766, 7.93], [5.634, 5.008, 1.024], [3.85, 1.272, 7.695], [8.701, 0.1, 8.144], [10.323, 8.455, 4.574], [2.295, 5.629, 1.733], [3.856, 4.654, 3.277], [0.257, 10.548, 5.857], [5.895, 4.769, 5.361], [10.222, 1.07, 10.256], [5.82, 1.311, 9.439], [2.299, 1.222, 0.577], [0.942, 9.766, 10.702], [10.445, 5.373, 2.051], [1.154, 6.6, 3.738]], "Si": [[6.648, 2.586, 8.797], [6.787, 5.993, 6.128], [0.336, 7.092, 5.001], [10.683, 8.644, 0.242], [10.543, 6.182, 9.397], [3.211, 1.708, 6.28], [9.922, 4.411, 0.85], [2.897, 7.311, 6.437], [8.082, 2.703, 2.456], [4.843, 9.039, 2.094], [9.573, 5.08, 6.555], [6.284, 7.365, 8.706], [4.926, 4.326, 10.558], [3.491, 9.709, 4.816], [6.099, 6.554, 0.968], [0.516, 9.872, 4.449], [3.373, 2.24, 1.384], [0.905, 6.331, 2.162], [4.892, 0.37, 8.51], [9.363, 1.347, 8.971], [2.792, 6.484, 9.481]]}}, "structure_relaxed_by_dft": {"cubic_cell_side_angstrom": 10.804, "positions_angstrom": {"Al": [[9.351, 10.56, 2.375], [7.733, 8.675, 1.686], [5.872, 2.928, 5.683], [9.545, 0.344, 6.419], [0.837, 2.009, 10.527], [4.113, 4.746, 4.932], [8.391, 8.527, 4.778], [2.548, 10.265, 0.213], [7.464, 9.739, 7.546]], "B": [[3.979, 8.786, 9.481], [9.103, 2.802, 5.042], [5.547, 1.983, 3.031], [2.84, 4.543, 2.398], [0.96, 2.045, 7.737]], "O": [[3.563, 9.705, 1.426], [8.905, 1.515, 5.33], [1.293, 5.977, 9.775], [8.372, 9.725, 6.034], [5.017, 8.348, 8.821], [4.907, 7.427, 1.669], [7.986, 5.166, 6.789], [1.657, 2.1, 6.546], [10.338, 5.575, 7.877], [0.244, 3.391, 0.485], [3.803, 10.207, 9.517], [5.889, 6.425, 7.405], [4.134, 2.988, 0.224], [9.571, 5.335, 10.346], [0.56, 7.686, 1.353], [2.361, 3.272, 2.121], [8.294, 9.338, 3.227], [7.5, 6.977, 1.651], [9.939, 6.146, 5.386], [5.842, 1.868, 4.349], [3.614, 8.741, 6.147], [8.22, 2.472, 9.175], [10.405, 1.628, 7.668], [9.301, 9.333, 0.932], [0.08, 10.618, 3.103], [6.451, 2.581, 2.208], [5.99, 3.914, 9.424], [3.998, 3.098, 5.774], [4.342, 1.534, 2.472], [7.566, 8.218, 8.337], [3.435, 0.469, 5.252], [3.847, 5.373, 9.955], [10.244, 7.766, 9.71], [6.36, 6.713, 10.161], [5.853, 10.371, 7.523], [8.509, 3.767, 1.318], [6.519, 2.556, 7.195], [1.483, 2.319, 8.93], [3.05, 8.005, 10.108], [8.689, 1.276, 2.159], [4.64, 9.291, 3.724], [3.453, 6.167, 5.502], [7.3, 7.201, 5.184], [8.514, 3.346, 3.908], [9.846, 3.621, 5.917], [6.255, 9.571, 1.498], [2.03, 9.348, 4.197], [1.285, 7.47, 6.218], [3.004, 6.769, 7.936], [5.631, 4.997, 1.041], [3.837, 1.273, 7.689], [8.677, 0.099, 8.131], [10.313, 8.461, 4.555], [2.287, 5.612, 1.715], [3.845, 4.646, 3.273], [0.265, 10.548, 5.842], [5.889, 4.758, 5.347], [10.202, 1.045, 10.25], [5.816, 1.302, 9.434], [2.286, 1.213, 0.585], [0.955, 9.758, 10.667], [10.428, 5.366, 2.05], [1.157, 6.601, 3.725]], "Si": [[6.64, 2.584, 8.794], [6.774, 5.984, 6.11], [0.341, 7.099, 4.989], [10.675, 8.643, 0.223], [10.53, 6.179, 9.378], [3.202, 1.711, 6.27], [9.894, 4.413, 0.844], [2.894, 7.302, 6.439], [8.058, 2.709, 2.445], [4.84, 9.028, 2.091], [9.565, 5.077, 6.539], [6.279, 7.346, 8.695], [4.917, 4.314, 10.564], [3.498, 9.695, 4.812], [6.104, 6.54, 0.976], [0.527, 9.875, 4.431], [3.348, 2.225, 1.404], [0.905, 6.327, 2.151], [4.883, 0.367, 8.496], [9.346, 1.338, 8.963], [2.789, 6.469, 9.486]]}}, "run_times": ["melt and quench on the learned potential PET-MAD-S 1.6, 6 runs (98 atoms): 4,303 to 10,274 s each on 4 vCPUs (AMD EPYC, Intel Xeon).", "r²SCAN+rVV10 relaxation in VASP, 6 runs (98 atoms): 198 to 722 s each on 16 vCPUs (AMD EPYC, Intel Xeon).", "r²SCAN response to a field in VASP, 3 runs (98 atoms): 831 to 1,551 s each on 16 vCPUs (AMD EPYC, Intel Xeon).", "r²SCAN+rVV10 force constants in VASP, 3 runs (98 atoms): 342 to 700 s each on 16 vCPUs (AMD EPYC, Intel Xeon).", "r²SCAN+rVV10 elastic constants in VASP, 5 runs (98 atoms): 583 to 1,071 s each on 16 vCPUs (AMD EPYC, Intel Xeon).", "HSE06 levels in VASP, 3 runs (98 atoms): 135 to 148 s each on 16 vCPUs (AMD EPYC).", "r²SCAN optical spectrum in VASP, 3 runs (98 atoms): 440 to 607 s each on 16 vCPUs (AMD EPYC, Intel Xeon).", "r²SCAN response to a field in VASP (again, by damped steps, as the Born charges had missed their sum rule) (98 atoms): 1,138 s on 16 vCPUs (Intel Xeon)."]}